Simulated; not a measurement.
{"material": "amorphous B₀.₉Nb₀.₁O₁.₆ on 4H-SiC", "family": "amorphous insulators on GaN and silicon carbide", "design": {"channel": "4H-SiC", "host": "B", "guest": "Nb", "share": 0.1, "nitrogen": 0}, "what": "one periodic stack of amorphous B₀.₉Nb₀.₁O₁.₆ and 4H-SiC(0001), with two interfaces", "formula": "Nb5B41C120H24O86Si120", "method": "Quenched from the melt with the learned potential PET-MAD, and partly relaxed in r²SCAN with the channel's inner planes held. The barriers use this stack's line-up, HSE06 edges for the channel, and dielectric-dependent PBE0 edges for the vibrating glass. The channel is two mirrored halves, whose backs are capped with hydrogen and face each other across a gap.", "check_against_measurements": {"summary": "Barriers for holes were compared with 18 photoemission values from three groups, mostly of simple oxides on GaN. A change of insulator within one group's values was 0.63 eV off, against 1.03 eV for predicting no change, but among the metal oxides alone it was hardly better than predicting no change. Barriers for electrons failed the same check (1.6 eV off, no better than no change), and oxynitrides, the interface's own dipole and the other properties are unchecked.", "properties": {"barrier for holes": {"bar": "missed, with an error in a change of 0.63 eV, where 0.5 was allowed and predicting no change gives 1.03", "least_change_taken_as_resolved": "0.65 eV"}}, "failed": {"barrier for electrons": "an error in a change of 1.63 eV, against a bar of 0.50 and 1.60 for predicting no change"}}, "known_limit": "Against 12 measured cases on GaN and SiC, ten of this method's conduction edges were within about 0.8 eV, as often high as low. MgO's was about 3 eV too low, and that of an oxide of Al and Ti 1.5 eV too high. So a change in the barrier for electrons between insulators was no better than predicting none.", "caveats": ["By our own rule, a cell is partly crystallised if its cations' strongest Bragg peak is over half a perfect crystal's. Glassy ones have 0.15 to 0.4 of it, and some lie between.", "The hybrid's gaps of these glasses can miss those of real films by about 2 eV either way. Silica's is 9.9 eV against a measured 8.9 (Afanas'ev and Stesmans, 2000), and MgO's barriers on GaN are 2.3 eV for holes and 0.1 for electrons, against a measured 1.2 and 2.8 (Supardan and colleagues, 2019)."], "quench_ps": 13.8, "partly_crystallised": false, "strongest_bragg_peak_of_the_cations": 0.185, "barriers_ev": {"electrons": 1.271, "holes": 3.556}, "r2scan_gap_at_one_k_point_ev": 1.925, "largest_force_left_ev_angstrom": 0.255, "structure_from_learned_potential": {"lattice_angstrom": [[9.228, 5.328, 0.0], [-9.228, 5.328, 0.0], [0.0, 0.0, 50.778]], "sites_fractional": [["Si", 0.9978, 0.5021, 0.5401], ["Si", 0.1639, 0.8319, 0.5399], ["Si", 0.0009, 0.0029, 0.5397], ["Si", 0.165, 0.3344, 0.5392], ["Si", 0.3359, 0.6701, 0.5392], ["Si", 0.3368, 0.1695, 0.5394], ["Si", 0.4952, 0.4983, 0.5395], ["Si", 0.6587, 0.8322, 0.5396], ["Si", 0.5036, 0.0037, 0.5405], ["Si", 0.6594, 0.3312, 0.5402], ["Si", 0.8342, 0.6675, 0.5397], ["Si", 0.8289, 0.1653, 0.5414], ["C", 0.1665, 0.6665, 0.5273], ["C", 0.3323, 0.9992, 0.5284], ["C", 0.1684, 0.1685, 0.5274], ["C", 0.3316, 0.5012, 0.527], ["C", 0.4984, 0.8359, 0.5261], ["C", 0.4985, 0.3353, 0.5263], ["C", 0.6654, 0.6667, 0.5285], ["C", 0.8306, 0.9988, 0.5282], ["C", 0.6668, 0.1696, 0.5272], ["C", 0.8292, 0.4981, 0.5276], ["C", 0.9993, 0.8351, 0.5269], ["C", 0.9968, 0.3336, 0.5285], ["Si", 0.1668, 0.6667, 0.4902], ["Si", 0.333, 0.9994, 0.4907], ["Si", 0.1672, 0.1669, 0.4902], ["Si", 0.333, 0.5002, 0.49], ["Si", 0.4997, 0.8342, 0.4898], ["Si", 0.4999, 0.3338, 0.4898], ["Si", 0.6667, 0.6667, 0.4905], ["Si", 0.8324, 0.9997, 0.4906], ["Si", 0.667, 0.1673, 0.4904], ["Si", 0.8322, 0.4991, 0.4904], ["Si", 0.9999, 0.8337, 0.4901], ["Si", 0.9988, 0.3335, 0.4907], ["C", 0.1667, 0.5, 0.4778], ["C", 0.3333, 0.8333, 0.4778], ["C", 0.1667, 1.0, 0.4778], ["C", 0.3333, 0.3333, 0.4778], ["C", 0.5, 0.6667, 0.4778], ["C", 0.5, 0.1667, 0.4778], ["C", 0.6667, 0.5, 0.4778], ["C", 0.8333, 0.8333, 0.4778], ["C", 0.6667, 1.0, 0.4778], ["C", 0.8333, 0.3333, 0.4778], ["C", 0.0, 0.6667, 0.4778], ["C", 0.0, 0.1667, 0.4778], ["Si", 0.1667, 0.5, 0.4405], ["Si", 0.3333, 0.8333, 0.4405], ["Si", 0.1667, 1.0, 0.4405], ["Si", 0.3333, 0.3333, 0.4405], ["Si", 0.5, 0.6667, 0.4405], ["Si", 0.5, 0.1667, 0.4405], ["Si", 0.6667, 0.5, 0.4405], ["Si", 0.8333, 0.8333, 0.4405], ["Si", 0.6667, 1.0, 0.4405], ["Si", 0.8333, 0.3333, 0.4405], ["Si", 0.0, 0.6667, 0.4405], ["Si", 0.0, 0.1667, 0.4405], ["C", 0.1667, 0.6667, 0.4281], ["C", 0.3333, 0.0, 0.4281], ["C", 0.1667, 0.1667, 0.4281], ["C", 0.3333, 0.5, 0.4281], ["C", 0.5, 0.8333, 0.4281], ["C", 0.5, 0.3333, 0.4281], ["C", 0.6667, 0.6667, 0.4281], ["C", 0.8333, 0.0, 0.4281], ["C", 0.6667, 0.1667, 0.4281], ["C", 0.8333, 0.5, 0.4281], ["C", 0.0, 0.8333, 0.4281], ["C", 0.0, 0.3333, 0.4281], ["Si", 0.1667, 0.6667, 0.3909], ["Si", 0.3333, 0.0, 0.3909], ["Si", 0.1667, 0.1667, 0.3909], ["Si", 0.3333, 0.5, 0.3909], ["Si", 0.5, 0.8333, 0.3909], ["Si", 0.5, 0.3333, 0.3909], ["Si", 0.6667, 0.6667, 0.3909], ["Si", 0.8333, 0.0, 0.3909], ["Si", 0.6667, 0.1667, 0.3909], ["Si", 0.8333, 0.5, 0.3909], ["Si", 0.0, 0.8333, 0.3909], ["Si", 0.0, 0.3333, 0.3909], ["C", 1.0, 0.5, 0.3786], ["C", 0.1667, 0.8333, 0.3786], ["C", 0.0, 0.0, 0.3786], ["C", 0.1667, 0.3333, 0.3786], ["C", 0.3333, 0.6667, 0.3786], ["C", 0.3333, 0.1667, 0.3786], ["C", 0.5, 0.5, 0.3786], ["C", 0.6667, 0.8333, 0.3786], ["C", 0.5, 1.0, 0.3786], ["C", 0.6667, 0.3333, 0.3786], ["C", 0.8333, 0.6667, 0.3786], ["C", 0.8333, 0.1667, 0.3786], ["Si", 1.0, 0.5, 0.3413], ["Si", 0.1667, 0.8333, 0.3413], ["Si", 0.0, 0.0, 0.3413], ["Si", 0.1667, 0.3333, 0.3413], ["Si", 0.3333, 0.6667, 0.3413], ["Si", 0.3333, 0.1667, 0.3413], ["Si", 0.5, 0.5, 0.3413], ["Si", 0.6667, 0.8333, 0.3413], ["Si", 0.5, 1.0, 0.3413], ["Si", 0.6667, 0.3333, 0.3413], ["Si", 0.8333, 0.6667, 0.3413], ["Si", 0.8333, 0.1667, 0.3413], ["C", 0.1667, 0.6667, 0.3289], ["C", 0.3333, 0.0, 0.3289], ["C", 0.1667, 0.1667, 0.3289], ["C", 0.3333, 0.5, 0.3289], ["C", 0.5, 0.8333, 0.3289], ["C", 0.5, 0.3333, 0.3289], ["C", 0.6667, 0.6667, 0.3289], ["C", 0.8333, 0.0, 0.3289], ["C", 0.6667, 0.1667, 0.3289], ["C", 0.8333, 0.5, 0.3289], ["C", 0.0, 0.8333, 0.3289], ["C", 0.0, 0.3333, 0.3289], ["H", 0.1667, 0.6667, 0.3079], ["H", 0.3333, 0.0, 0.3079], ["H", 0.1667, 0.1667, 0.3079], ["H", 0.3333, 0.5, 0.3079], ["H", 0.5, 0.8333, 0.3079], ["H", 0.5, 0.3333, 0.3079], ["H", 0.6667, 0.6667, 0.3079], ["H", 0.8333, 0.0, 0.3079], ["H", 0.6667, 0.1667, 0.3079], ["H", 0.8333, 0.5, 0.3079], ["H", 0.0, 0.8333, 0.3079], ["H", 0.0, 0.3333, 0.3079], ["Si", 0.9944, 0.495, 1.0], ["Si", 0.1739, 0.8421, 0.9979], ["Si", 0.9968, 0.9964, 0.0004], ["Si", 0.1693, 0.3388, 0.0002], ["Si", 0.3306, 0.6599, 0.9997], ["Si", 0.3298, 0.1647, 0.0036], ["Si", 0.5013, 0.4917, 0.9987], ["Si", 0.6629, 0.8369, 0.0002], ["Si", 0.5025, 0.9987, 0.001], ["Si", 0.6613, 0.3327, 0.0008], ["Si", 0.8384, 0.6744, 0.9994], ["Si", 0.837, 0.1723, 0.0009], ["C", 0.1645, 0.6668, 0.0102], ["C", 0.3368, 0.9999, 0.0132], ["C", 0.1612, 0.1672, 0.0124], ["C", 0.3382, 0.4993, 0.0123], ["C", 0.4951, 0.8291, 0.0128], ["C", 0.4981, 0.3315, 0.0142], ["C", 0.6661, 0.6675, 0.0104], ["C", 0.832, 0.0014, 0.0122], ["C", 0.6678, 0.1682, 0.0125], ["C", 0.8309, 0.5021, 0.0116], ["C", 0.0052, 0.8354, 0.0126], ["C", 0.0026, 0.3357, 0.0134], ["Si", 0.1661, 0.667, 0.0487], ["Si", 0.3338, 0.9992, 0.05], ["Si", 0.1649, 0.1669, 0.0497], ["Si", 0.3348, 0.5, 0.0495], ["Si", 0.4987, 0.832, 0.0498], ["Si", 0.5, 0.3336, 0.0504], ["Si", 0.6662, 0.6666, 0.0488], ["Si", 0.8332, 0.0003, 0.0495], ["Si", 0.6667, 0.167, 0.0497], ["Si", 0.8331, 0.5008, 0.0493], ["Si", 0.0014, 0.8335, 0.0495], ["Si", 0.0007, 0.3338, 0.05], ["C", 0.1667, 0.5, 0.0619], ["C", 0.3333, 0.8333, 0.0619], ["C", 0.1667, 1.0, 0.0619], ["C", 0.3333, 0.3333, 0.0619], ["C", 0.5, 0.6667, 0.0619], ["C", 0.5, 0.1667, 0.0619], ["C", 0.6667, 0.5, 0.0619], ["C", 0.8333, 0.8333, 0.0619], ["C", 0.6667, 1.0, 0.0619], ["C", 0.8333, 0.3333, 0.0619], ["C", 0.0, 0.6667, 0.0619], ["C", 0.0, 0.1667, 0.0619], ["Si", 0.1667, 0.5, 0.0992], ["Si", 0.3333, 0.8333, 0.0992], ["Si", 0.1667, 1.0, 0.0992], ["Si", 0.3333, 0.3333, 0.0992], ["Si", 0.5, 0.6667, 0.0992], ["Si", 0.5, 0.1667, 0.0992], ["Si", 0.6667, 0.5, 0.0992], ["Si", 0.8333, 0.8333, 0.0992], ["Si", 0.6667, 1.0, 0.0992], ["Si", 0.8333, 0.3333, 0.0992], ["Si", 0.0, 0.6667, 0.0992], ["Si", 0.0, 0.1667, 0.0992], ["C", 0.1667, 0.6667, 0.1116], ["C", 0.3333, 0.0, 0.1116], ["C", 0.1667, 0.1667, 0.1116], ["C", 0.3333, 0.5, 0.1116], ["C", 0.5, 0.8333, 0.1116], ["C", 0.5, 0.3333, 0.1116], ["C", 0.6667, 0.6667, 0.1116], ["C", 0.8333, 0.0, 0.1116], ["C", 0.6667, 0.1667, 0.1116], ["C", 0.8333, 0.5, 0.1116], ["C", 0.0, 0.8333, 0.1116], ["C", 0.0, 0.3333, 0.1116], ["Si", 0.1667, 0.6667, 0.1488], ["Si", 0.3333, 0.0, 0.1488], ["Si", 0.1667, 0.1667, 0.1488], ["Si", 0.3333, 0.5, 0.1488], ["Si", 0.5, 0.8333, 0.1488], ["Si", 0.5, 0.3333, 0.1488], ["Si", 0.6667, 0.6667, 0.1488], ["Si", 0.8333, 0.0, 0.1488], ["Si", 0.6667, 0.1667, 0.1488], ["Si", 0.8333, 0.5, 0.1488], ["Si", 0.0, 0.8333, 0.1488], ["Si", 0.0, 0.3333, 0.1488], ["C", 1.0, 0.5, 0.161], ["C", 0.1667, 0.8333, 0.161], ["C", 0.0, 0.0, 0.161], ["C", 0.1667, 0.3333, 0.161], ["C", 0.3333, 0.6667, 0.161], ["C", 0.3333, 0.1667, 0.161], ["C", 0.5, 0.5, 0.161], ["C", 0.6667, 0.8333, 0.161], ["C", 0.5, 1.0, 0.161], ["C", 0.6667, 0.3333, 0.161], ["C", 0.8333, 0.6667, 0.161], ["C", 0.8333, 0.1667, 0.161], ["Si", 1.0, 0.5, 0.1983], ["Si", 0.1667, 0.8333, 0.1983], ["Si", 0.0, 0.0, 0.1983], ["Si", 0.1667, 0.3333, 0.1983], ["Si", 0.3333, 0.6667, 0.1983], ["Si", 0.3333, 0.1667, 0.1983], ["Si", 0.5, 0.5, 0.1983], ["Si", 0.6667, 0.8333, 0.1983], ["Si", 0.5, 1.0, 0.1983], ["Si", 0.6667, 0.3333, 0.1983], ["Si", 0.8333, 0.6667, 0.1983], ["Si", 0.8333, 0.1667, 0.1983], ["C", 0.1667, 0.6667, 0.2108], ["C", 0.3333, 0.0, 0.2108], ["C", 0.1667, 0.1667, 0.2108], ["C", 0.3333, 0.5, 0.2108], ["C", 0.5, 0.8333, 0.2108], ["C", 0.5, 0.3333, 0.2108], ["C", 0.6667, 0.6667, 0.2108], ["C", 0.8333, 0.0, 0.2108], ["C", 0.6667, 0.1667, 0.2108], ["C", 0.8333, 0.5, 0.2108], ["C", 0.0, 0.8333, 0.2108], ["C", 0.0, 0.3333, 0.2108], ["H", 0.1667, 0.6667, 0.2318], ["H", 0.3333, 0.0, 0.2318], ["H", 0.1667, 0.1667, 0.2318], ["H", 0.3333, 0.5, 0.2318], ["H", 0.5, 0.8333, 0.2318], ["H", 0.5, 0.3333, 0.2318], ["H", 0.6667, 0.6667, 0.2318], ["H", 0.8333, 0.0, 0.2318], ["H", 0.6667, 0.1667, 0.2318], ["H", 0.8333, 0.5, 0.2318], ["H", 0.0, 0.8333, 0.2318], ["H", 0.0, 0.3333, 0.2318], ["O", 0.9973, 0.5388, 0.572], ["O", 0.1969, 0.493, 0.9288], ["Nb", 0.5764, 0.7754, 0.7397], ["B", 0.0309, 0.9997, 0.6674], ["O", 0.6691, 0.4934, 0.7775], ["O", 0.422, 0.4933, 0.6748], ["O", 0.8045, 0.0846, 0.6816], ["O", 0.5067, 0.8989, 0.667], ["B", 0.3752, 0.8527, 0.6541], ["O", 0.6819, 0.9886, 0.8427], ["O", 0.9912, 0.4605, 0.8078], ["O", 0.8748, 0.4274, 0.6754], ["B", 0.2102, 0.5909, 0.9096], ["O", 0.7743, 0.8893, 0.7539], ["B", 0.9878, 0.4677, 0.8765], ["O", 0.9743, 0.9944, 0.8903], ["O", 0.0108, 0.0155, 0.5712], ["O", 0.3174, 0.6327, 0.9673], ["Nb", 0.5515, 0.4184, 0.7378], ["O", 0.8745, 0.33, 0.9296], ["O", 0.4736, 0.7986, 0.7626], ["O", 0.4353, 0.2644, 0.7545], ["O", 0.1278, 0.7981, 0.5718], ["O", 0.7375, 0.3263, 0.8003], ["O", 0.8813, 0.3338, 0.884], ["B", 0.9178, 0.8383, 0.9548], ["O", 0.0905, 0.7646, 0.6501], ["B", 0.0142, 0.9592, 0.9132], ["O", 0.4009, 0.0094, 0.7722], ["O", 0.6577, 0.4783, 0.6312], ["O", 0.501, 0.4515, 0.9667], ["B", 0.8513, 0.8684, 0.6187], ["O", 0.6377, 0.329, 0.9688], ["O", 0.6523, 0.8606, 0.9683], ["O", 0.5528, 0.6082, 0.6121], ["O", 0.4766, 0.2571, 0.6116], ["O", 0.4937, 0.8369, 0.6077], ["O", 0.8519, 0.2183, 0.8236], ["B", 0.4128, 0.9397, 0.7935], ["B", 0.0494, 0.0483, 0.597], ["O", 0.5152, 0.5785, 0.7431], ["B", 0.2345, 0.5, 0.9546], ["O", 0.0041, 0.956, 0.7314], ["O", 0.7725, 0.1977, 0.7199], ["B", 0.2858, 0.0026, 0.7603], ["O", 0.3593, 0.6815, 0.5714], ["Nb", 0.6726, 0.0289, 0.6006], ["O", 0.9984, 0.936, 0.6144], ["B", 0.4932, 0.2531, 0.585], ["O", 0.2476, 0.9854, 0.7333], ["B", 0.0607, 0.5338, 0.8304], ["Nb", 0.3108, 0.0552, 0.941], ["O", 0.1793, 0.3695, 0.9681], ["B", 0.5593, 0.9303, 0.8277], ["O", 0.6262, 0.3183, 0.5723], ["B", 0.7342, 0.0874, 0.7034], ["O", 0.7718, 0.8055, 0.7129], ["O", 0.5228, 0.0148, 0.5718], ["B", 0.785, 0.795, 0.6858], ["B", 0.6692, 0.6055, 0.6227], ["O", 0.0299, 0.1262, 0.6661], ["O", 0.3622, 0.1822, 0.5714], ["B", 0.5275, 0.8564, 0.69], ["O", 0.1043, 0.5561, 0.8916], ["B", 0.4579, 0.3831, 0.677], ["Nb", 0.8656, 0.4045, 0.7125], ["B", 0.9553, 0.4129, 0.6556], ["O", 0.3165, 0.4217, 0.6074], ["B", 0.8597, 0.8889, 0.7339], ["O", 0.28, 0.7083, 0.6511], ["O", 0.331, 0.7228, 0.9075], ["B", 0.5325, 0.3464, 0.6326], ["B", 0.8631, 0.334, 0.8113], ["O", 0.3365, 0.9546, 0.6508], ["B", 0.1242, 0.9769, 0.7444], ["O", 0.2002, 0.8787, 0.966], ["O", 0.7959, 0.7277, 0.6259], ["O", 0.3757, 0.9548, 0.9195], ["O", 0.4659, 0.2581, 0.9347], ["O", 0.8447, 0.1968, 0.9687], ["B", 0.8961, 0.3267, 0.9556], ["O", 0.4597, 0.3053, 0.6563], ["O", 0.9202, 0.8433, 0.928], ["B", 0.7064, 0.4141, 0.7886], ["O", 0.5124, 0.9853, 0.9685], ["O", 0.8677, 0.6689, 0.5717], ["B", 0.8142, 0.1108, 0.8419], ["O", 0.0357, 0.4916, 0.7258], ["O", 0.4842, 0.4891, 0.5714], ["O", 0.1591, 0.0075, 0.663], ["O", 0.2946, 0.8175, 0.8035], ["O", 0.5441, 0.0005, 0.8065], ["O", 0.158, 0.9919, 0.7711], ["B", 0.1918, 0.9086, 0.6539], ["B", 0.9289, 0.1672, 0.6667], ["B", 0.4175, 0.8525, 0.9186], ["O", 0.9693, 0.4602, 0.9682], ["O", 0.9591, 0.2879, 0.6533], ["O", 0.1581, 0.0385, 0.921], ["O", 0.6233, 0.8208, 0.5715], ["B", 0.9204, 0.0836, 0.8849], ["O", 0.8182, 0.1535, 0.5731], ["B", 0.2021, 0.3115, 0.5946], ["O", 0.7853, 0.9493, 0.6176], ["B", 0.3157, 0.7429, 0.8233], ["O", 0.9157, 0.122, 0.8596], ["O", 0.16, 0.3358, 0.5708], ["B", 0.9975, 0.6686, 0.5743], ["B", 0.8791, 0.2654, 0.907], ["O", 0.8533, 0.7055, 0.9673], ["O", 0.659, 0.6944, 0.6739], ["O", 0.4881, 0.3614, 0.7021], ["O", 0.3137, 0.1559, 0.9723], ["B", 0.4858, 0.777, 0.5842], ["O", 0.2057, 0.6169, 0.8326], ["O", 0.4768, 0.7128, 0.6982], ["B", 0.4479, 0.5065, 0.5965], ["O", 0.6101, 0.9506, 0.7103], ["O", 0.9091, 0.87, 0.6731], ["O", 0.0437, 0.5261, 0.6402], ["B", 0.5171, 0.629, 0.6814], ["O", 0.133, 0.1826, 0.607], ["B", 0.1363, 0.6666, 0.6466], ["B", 0.5733, 0.9119, 0.9555], ["O", 0.4483, 0.7977, 0.8354], ["O", 0.749, 0.4642, 0.7299], ["O", 0.978, 0.9686, 0.9684], ["O", 0.8839, 0.1397, 0.9063], ["O", 0.5467, 0.8813, 0.9296], ["O", 0.972, 0.5078, 0.8517], ["B", 0.5319, 0.3475, 0.956], ["O", 0.6725, 0.1431, 0.6243]]}, "structure_after_r2scan": {"lattice_angstrom": [[9.228, 5.328, 0.0], [-9.228, 5.328, 0.0], [0.0, 0.0, 50.778]], "sites_fractional": [["Si", 0.9987, 0.5014, 0.5399], ["Si", 0.1645, 0.8312, 0.5397], ["Si", 0.0022, 0.0019, 0.5394], ["Si", 0.166, 0.3341, 0.5393], ["Si", 0.3356, 0.6691, 0.5393], ["Si", 0.3377, 0.1686, 0.5391], ["Si", 0.4967, 0.497, 0.5395], ["Si", 0.6589, 0.8304, 0.5397], ["Si", 0.5055, 0.0023, 0.5408], ["Si", 0.6616, 0.3308, 0.5391], ["Si", 0.8351, 0.6669, 0.5394], ["Si", 0.832, 0.1658, 0.5404], ["C", 0.1676, 0.6661, 0.5273], ["C", 0.3339, 0.9983, 0.5287], ["C", 0.1692, 0.1683, 0.5275], ["C", 0.3328, 0.501, 0.5273], ["C", 0.4989, 0.8347, 0.5264], ["C", 0.4993, 0.3348, 0.5261], ["C", 0.6661, 0.666, 0.5287], ["C", 0.8313, 0.9976, 0.5283], ["C", 0.6678, 0.1679, 0.5271], ["C", 0.8304, 0.4979, 0.5272], ["C", 0.0002, 0.8349, 0.5268], ["C", 0.9986, 0.3338, 0.5282], ["Si", 0.1672, 0.6665, 0.4902], ["Si", 0.3333, 0.999, 0.4907], ["Si", 0.1676, 0.167, 0.4902], ["Si", 0.3332, 0.5001, 0.4902], ["Si", 0.4997, 0.834, 0.4899], ["Si", 0.4999, 0.3337, 0.4897], ["Si", 0.6669, 0.6666, 0.4905], ["Si", 0.8324, 0.9991, 0.4906], ["Si", 0.667, 0.1667, 0.4903], ["Si", 0.8325, 0.499, 0.4902], ["Si", 0.0001, 0.8337, 0.49], ["Si", 0.9993, 0.3337, 0.4905], ["C", 0.1667, 0.5, 0.4778], ["C", 0.3333, 0.8333, 0.4778], ["C", 0.1667, 1.0, 0.4778], ["C", 0.3333, 0.3333, 0.4778], ["C", 0.5, 0.6667, 0.4778], ["C", 0.5, 0.1667, 0.4778], ["C", 0.6667, 0.5, 0.4778], ["C", 0.8333, 0.8333, 0.4778], ["C", 0.6667, 1.0, 0.4778], ["C", 0.8333, 0.3333, 0.4778], ["C", 0.0, 0.6667, 0.4778], ["C", 0.0, 0.1667, 0.4778], ["Si", 0.1667, 0.5, 0.4405], ["Si", 0.3333, 0.8333, 0.4405], ["Si", 0.1667, 1.0, 0.4405], ["Si", 0.3333, 0.3333, 0.4405], ["Si", 0.5, 0.6667, 0.4405], ["Si", 0.5, 0.1667, 0.4405], ["Si", 0.6667, 0.5, 0.4405], ["Si", 0.8333, 0.8333, 0.4405], ["Si", 0.6667, 1.0, 0.4405], ["Si", 0.8333, 0.3333, 0.4405], ["Si", 0.0, 0.6667, 0.4405], ["Si", 0.0, 0.1667, 0.4405], ["C", 0.1667, 0.6667, 0.4281], ["C", 0.3333, 0.0, 0.4281], ["C", 0.1667, 0.1667, 0.4281], ["C", 0.3333, 0.5, 0.4281], ["C", 0.5, 0.8333, 0.4281], ["C", 0.5, 0.3333, 0.4281], ["C", 0.6667, 0.6667, 0.4281], ["C", 0.8333, 0.0, 0.4281], ["C", 0.6667, 0.1667, 0.4281], ["C", 0.8333, 0.5, 0.4281], ["C", 0.0, 0.8333, 0.4281], ["C", 0.0, 0.3333, 0.4281], ["Si", 0.1667, 0.6667, 0.3909], ["Si", 0.3333, 0.0, 0.3909], ["Si", 0.1667, 0.1667, 0.3909], ["Si", 0.3333, 0.5, 0.3909], ["Si", 0.5, 0.8333, 0.3909], ["Si", 0.5, 0.3333, 0.3909], ["Si", 0.6667, 0.6667, 0.3909], ["Si", 0.8333, 0.0, 0.3909], ["Si", 0.6667, 0.1667, 0.3909], ["Si", 0.8333, 0.5, 0.3909], ["Si", 0.0, 0.8333, 0.3909], ["Si", 0.0, 0.3333, 0.3909], ["C", 1.0, 0.5, 0.3786], ["C", 0.1667, 0.8333, 0.3786], ["C", 0.0, 0.0, 0.3786], ["C", 0.1667, 0.3333, 0.3786], ["C", 0.3333, 0.6667, 0.3786], ["C", 0.3333, 0.1667, 0.3786], ["C", 0.5, 0.5, 0.3786], ["C", 0.6667, 0.8333, 0.3786], ["C", 0.5, 1.0, 0.3786], ["C", 0.6667, 0.3333, 0.3786], ["C", 0.8333, 0.6667, 0.3786], ["C", 0.8333, 0.1667, 0.3786], ["Si", 1.0, 0.5, 0.3413], ["Si", 0.1667, 0.8333, 0.3413], ["Si", 0.0, 0.0, 0.3413], ["Si", 0.1667, 0.3333, 0.3413], ["Si", 0.3333, 0.6667, 0.3413], ["Si", 0.3333, 0.1667, 0.3413], ["Si", 0.5, 0.5, 0.3413], ["Si", 0.6667, 0.8333, 0.3413], ["Si", 0.5, 1.0, 0.3413], ["Si", 0.6667, 0.3333, 0.3413], ["Si", 0.8333, 0.6667, 0.3413], ["Si", 0.8333, 0.1667, 0.3413], ["C", 0.1667, 0.6667, 0.3289], ["C", 0.3333, 0.0, 0.3289], ["C", 0.1667, 0.1667, 0.3289], ["C", 0.3333, 0.5, 0.3289], ["C", 0.5, 0.8333, 0.3289], ["C", 0.5, 0.3333, 0.3289], ["C", 0.6667, 0.6667, 0.3289], ["C", 0.8333, 0.0, 0.3289], ["C", 0.6667, 0.1667, 0.3289], ["C", 0.8333, 0.5, 0.3289], ["C", 0.0, 0.8333, 0.3289], ["C", 0.0, 0.3333, 0.3289], ["H", 0.1667, 0.6667, 0.3079], ["H", 0.3333, 0.0, 0.3079], ["H", 0.1667, 0.1667, 0.3079], ["H", 0.3333, 0.5, 0.3079], ["H", 0.5, 0.8333, 0.3079], ["H", 0.5, 0.3333, 0.3079], ["H", 0.6667, 0.6667, 0.3079], ["H", 0.8333, 0.0, 0.3079], ["H", 0.6667, 0.1667, 0.3079], ["H", 0.8333, 0.5, 0.3079], ["H", 0.0, 0.8333, 0.3079], ["H", 0.0, 0.3333, 0.3079], ["Si", 0.9948, 0.4953, 0.9999], ["Si", 0.1735, 0.8425, 0.9976], ["Si", 0.996, 0.9956, 0.0003], ["Si", 0.169, 0.3379, 0.0002], ["Si", 0.3301, 0.6592, 0.9998], ["Si", 0.3292, 0.1645, 0.0034], ["Si", 0.5008, 0.4913, 0.9989], ["Si", 0.6629, 0.836, 0.0], ["Si", 0.5021, 0.9979, 0.0009], ["Si", 0.6607, 0.3321, 0.0006], ["Si", 0.8376, 0.6733, 0.9994], ["Si", 0.8366, 0.1723, 0.0005], ["C", 0.1646, 0.6671, 0.01], ["C", 0.3367, 0.9999, 0.013], ["C", 0.1606, 0.1664, 0.0124], ["C", 0.3378, 0.4987, 0.0125], ["C", 0.4949, 0.8284, 0.0128], ["C", 0.4978, 0.3309, 0.0142], ["C", 0.6658, 0.667, 0.0104], ["C", 0.8317, 0.0014, 0.0119], ["C", 0.6674, 0.1676, 0.0122], ["C", 0.8308, 0.5014, 0.0114], ["C", 0.0046, 0.8348, 0.0126], ["C", 0.0023, 0.3352, 0.0133], ["Si", 0.166, 0.6671, 0.0487], ["Si", 0.3339, 0.9992, 0.0498], ["Si", 0.1646, 0.1667, 0.0497], ["Si", 0.3347, 0.4997, 0.0495], ["Si", 0.4985, 0.8318, 0.0497], ["Si", 0.4998, 0.3333, 0.0504], ["Si", 0.666, 0.6664, 0.0488], ["Si", 0.8332, 0.0005, 0.0494], ["Si", 0.6665, 0.1669, 0.0496], ["Si", 0.8329, 0.5006, 0.0492], ["Si", 0.0014, 0.8334, 0.0494], ["Si", 0.0007, 0.3335, 0.0499], ["C", 0.1667, 0.5, 0.0619], ["C", 0.3333, 0.8333, 0.0619], ["C", 0.1667, 1.0, 0.0619], ["C", 0.3333, 0.3333, 0.0619], ["C", 0.5, 0.6667, 0.0619], ["C", 0.5, 0.1667, 0.0619], ["C", 0.6667, 0.5, 0.0619], ["C", 0.8333, 0.8333, 0.0619], ["C", 0.6667, 1.0, 0.0619], ["C", 0.8333, 0.3333, 0.0619], ["C", 0.0, 0.6667, 0.0619], ["C", 0.0, 0.1667, 0.0619], ["Si", 0.1667, 0.5, 0.0992], ["Si", 0.3333, 0.8333, 0.0992], ["Si", 0.1667, 1.0, 0.0992], ["Si", 0.3333, 0.3333, 0.0992], ["Si", 0.5, 0.6667, 0.0992], ["Si", 0.5, 0.1667, 0.0992], ["Si", 0.6667, 0.5, 0.0992], ["Si", 0.8333, 0.8333, 0.0992], ["Si", 0.6667, 1.0, 0.0992], ["Si", 0.8333, 0.3333, 0.0992], ["Si", 0.0, 0.6667, 0.0992], ["Si", 0.0, 0.1667, 0.0992], ["C", 0.1667, 0.6667, 0.1116], ["C", 0.3333, 0.0, 0.1116], ["C", 0.1667, 0.1667, 0.1116], ["C", 0.3333, 0.5, 0.1116], ["C", 0.5, 0.8333, 0.1116], ["C", 0.5, 0.3333, 0.1116], ["C", 0.6667, 0.6667, 0.1116], ["C", 0.8333, 0.0, 0.1116], ["C", 0.6667, 0.1667, 0.1116], ["C", 0.8333, 0.5, 0.1116], ["C", 0.0, 0.8333, 0.1116], ["C", 0.0, 0.3333, 0.1116], ["Si", 0.1667, 0.6667, 0.1488], ["Si", 0.3333, 0.0, 0.1488], ["Si", 0.1667, 0.1667, 0.1488], ["Si", 0.3333, 0.5, 0.1488], ["Si", 0.5, 0.8333, 0.1488], ["Si", 0.5, 0.3333, 0.1488], ["Si", 0.6667, 0.6667, 0.1488], ["Si", 0.8333, 0.0, 0.1488], ["Si", 0.6667, 0.1667, 0.1488], ["Si", 0.8333, 0.5, 0.1488], ["Si", 0.0, 0.8333, 0.1488], ["Si", 0.0, 0.3333, 0.1488], ["C", 1.0, 0.5, 0.161], ["C", 0.1667, 0.8333, 0.161], ["C", 0.0, 0.0, 0.161], ["C", 0.1667, 0.3333, 0.161], ["C", 0.3333, 0.6667, 0.161], ["C", 0.3333, 0.1667, 0.161], ["C", 0.5, 0.5, 0.161], ["C", 0.6667, 0.8333, 0.161], ["C", 0.5, 1.0, 0.161], ["C", 0.6667, 0.3333, 0.161], ["C", 0.8333, 0.6667, 0.161], ["C", 0.8333, 0.1667, 0.161], ["Si", 1.0, 0.5, 0.1983], ["Si", 0.1667, 0.8333, 0.1983], ["Si", 0.0, 0.0, 0.1983], ["Si", 0.1667, 0.3333, 0.1983], ["Si", 0.3333, 0.6667, 0.1983], ["Si", 0.3333, 0.1667, 0.1983], ["Si", 0.5, 0.5, 0.1983], ["Si", 0.6667, 0.8333, 0.1983], ["Si", 0.5, 1.0, 0.1983], ["Si", 0.6667, 0.3333, 0.1983], ["Si", 0.8333, 0.6667, 0.1983], ["Si", 0.8333, 0.1667, 0.1983], ["C", 0.1667, 0.6667, 0.2108], ["C", 0.3333, 0.0, 0.2108], ["C", 0.1667, 0.1667, 0.2108], ["C", 0.3333, 0.5, 0.2108], ["C", 0.5, 0.8333, 0.2108], ["C", 0.5, 0.3333, 0.2108], ["C", 0.6667, 0.6667, 0.2108], ["C", 0.8333, 0.0, 0.2108], ["C", 0.6667, 0.1667, 0.2108], ["C", 0.8333, 0.5, 0.2108], ["C", 0.0, 0.8333, 0.2108], ["C", 0.0, 0.3333, 0.2108], ["H", 0.1667, 0.6667, 0.2318], ["H", 0.3333, 0.0, 0.2318], ["H", 0.1667, 0.1667, 0.2318], ["H", 0.3333, 0.5, 0.2318], ["H", 0.5, 0.8333, 0.2318], ["H", 0.5, 0.3333, 0.2318], ["H", 0.6667, 0.6667, 0.2318], ["H", 0.8333, 0.0, 0.2318], ["H", 0.6667, 0.1667, 0.2318], ["H", 0.8333, 0.5, 0.2318], ["H", 0.0, 0.8333, 0.2318], ["H", 0.0, 0.3333, 0.2318], ["O", 0.9982, 0.5371, 0.5717], ["O", 0.2268, 0.4906, 0.9278], ["Nb", 0.5915, 0.7268, 0.7323], ["B", 0.0747, 0.95, 0.6649], ["O", 0.6483, 0.4219, 0.7787], ["O", 0.47, 0.437, 0.6735], ["O", 0.8344, 0.0178, 0.678], ["O", 0.5304, 0.8388, 0.6572], ["B", 0.4168, 0.8027, 0.6357], ["O", 0.725, 0.9538, 0.8358], ["O", 0.0264, 0.4249, 0.8005], ["O", 0.9477, 0.4004, 0.6825], ["B", 0.2379, 0.5748, 0.9066], ["O", 0.776, 0.8411, 0.7503], ["B", 0.0421, 0.4464, 0.871], ["O", 0.969, 0.9849, 0.8898], ["O", 0.013, 0.0126, 0.5711], ["O", 0.3199, 0.6317, 0.9673], ["Nb", 0.5729, 0.3644, 0.7373], ["O", 0.887, 0.3364, 0.929], ["O", 0.4712, 0.7404, 0.7522], ["O", 0.4158, 0.2123, 0.7506], ["O", 0.1284, 0.7964, 0.5716], ["O", 0.7697, 0.3107, 0.8044], ["O", 0.9167, 0.357, 0.8838], ["B", 0.9182, 0.8358, 0.955], ["O", 0.1245, 0.716, 0.6457], ["B", 0.0127, 0.9563, 0.9132], ["O", 0.4416, 0.0463, 0.7764], ["O", 0.6853, 0.4697, 0.6261], ["O", 0.4998, 0.4516, 0.9668], ["B", 0.8615, 0.8632, 0.6169], ["O", 0.636, 0.3285, 0.9686], ["O", 0.6497, 0.8567, 0.9681], ["O", 0.5597, 0.5922, 0.6134], ["O", 0.49, 0.2435, 0.6105], ["O", 0.5005, 0.8296, 0.6098], ["O", 0.8893, 0.1841, 0.8168], ["B", 0.4489, 0.9527, 0.7929], ["B", 0.0568, 0.0464, 0.5966], ["O", 0.5546, 0.5327, 0.7358], ["B", 0.2454, 0.4987, 0.9545], ["O", 0.0136, 0.8729, 0.7379], ["O", 0.7973, 0.1313, 0.7155], ["B", 0.3369, 0.057, 0.7609], ["O", 0.3578, 0.6844, 0.572], ["Nb", 0.6928, 0.0361, 0.5994], ["O", 0.0095, 0.9338, 0.6139], ["B", 0.4982, 0.2457, 0.5838], ["O", 0.2717, 0.9591, 0.738], ["B", 0.1076, 0.5004, 0.822], ["Nb", 0.3081, 0.0568, 0.9409], ["O", 0.1812, 0.3685, 0.9681], ["B", 0.6023, 0.9065, 0.821], ["O", 0.6302, 0.314, 0.5711], ["B", 0.7547, 0.024, 0.6979], ["O", 0.8069, 0.7688, 0.7102], ["O", 0.5293, 0.0083, 0.5725], ["B", 0.8277, 0.7504, 0.6838], ["B", 0.6845, 0.5945, 0.6204], ["O", 0.0726, 0.0775, 0.6663], ["O", 0.3652, 0.1807, 0.5711], ["B", 0.5469, 0.8009, 0.6803], ["O", 0.173, 0.5096, 0.8834], ["B", 0.5186, 0.3377, 0.676], ["Nb", 0.8932, 0.339, 0.7176], ["B", 0.0016, 0.3721, 0.6597], ["O", 0.3201, 0.4191, 0.6072], ["B", 0.8774, 0.8358, 0.7339], ["O", 0.3072, 0.6546, 0.6377], ["O", 0.3074, 0.722, 0.9065], ["B", 0.5766, 0.33, 0.63], ["B", 0.899, 0.3055, 0.8076], ["O", 0.3678, 0.904, 0.6387], ["B", 0.149, 0.9455, 0.7493], ["O", 0.1991, 0.8816, 0.9657], ["O", 0.8066, 0.7221, 0.6233], ["O", 0.3743, 0.9561, 0.9198], ["O", 0.4636, 0.2585, 0.9345], ["O", 0.8458, 0.1986, 0.9683], ["B", 0.9015, 0.3293, 0.9553], ["O", 0.5463, 0.2772, 0.6555], ["O", 0.9213, 0.8401, 0.9281], ["B", 0.7107, 0.3696, 0.7913], ["O", 0.5108, 0.9815, 0.9683], ["O", 0.8685, 0.6671, 0.5714], ["B", 0.8454, 0.0873, 0.8373], ["O", 0.0444, 0.3959, 0.7363], ["O", 0.4891, 0.4869, 0.5715], ["O", 0.2007, 0.9599, 0.6575], ["O", 0.3335, 0.8198, 0.8001], ["O", 0.5839, 0.996, 0.8042], ["O", 0.1948, 0.0231, 0.7722], ["B", 0.2317, 0.8603, 0.6469], ["B", 0.9687, 0.1145, 0.6671], ["B", 0.4029, 0.8446, 0.9191], ["O", 0.9729, 0.4619, 0.9681], ["O", 0.9971, 0.2429, 0.6573], ["O", 0.1559, 0.0418, 0.9206], ["O", 0.6207, 0.8177, 0.5721], ["B", 0.9346, 0.089, 0.8846], ["O", 0.8272, 0.1577, 0.5724], ["B", 0.2041, 0.3114, 0.5944], ["O", 0.7961, 0.9455, 0.6151], ["B", 0.3582, 0.7263, 0.8148], ["O", 0.9279, 0.1279, 0.8593], ["O", 0.1601, 0.3369, 0.571], ["B", 0.9985, 0.6669, 0.5744], ["B", 0.9058, 0.2819, 0.9064], ["O", 0.8532, 0.7029, 0.9673], ["O", 0.7023, 0.6452, 0.6721], ["O", 0.5401, 0.311, 0.7015], ["O", 0.3128, 0.1578, 0.9721], ["B", 0.4845, 0.7744, 0.5846], ["O", 0.2503, 0.5926, 0.8211], ["O", 0.5029, 0.6595, 0.6904], ["B", 0.4536, 0.4986, 0.597], ["O", 0.6204, 0.8957, 0.702], ["O", 0.9542, 0.8204, 0.6716], ["O", 0.0639, 0.4708, 0.6406], ["B", 0.5581, 0.5776, 0.678], ["O", 0.1368, 0.1811, 0.6065], ["B", 0.1664, 0.6155, 0.6411], ["B", 0.5643, 0.901, 0.9556], ["O", 0.4935, 0.7666, 0.8246], ["O", 0.7645, 0.3887, 0.7352], ["O", 0.9764, 0.9664, 0.9683], ["O", 0.9147, 0.1582, 0.9058], ["O", 0.5262, 0.8586, 0.9303], ["O", 0.0279, 0.4663, 0.8449], ["B", 0.5295, 0.3469, 0.9561], ["O", 0.7024, 0.1535, 0.6232]]}, "definitions": "The barrier for holes is the channel's valence edge less the insulator's, and that for electrons is the insulator's conduction edge less the channel's. By our own rule, the glass's valence edge passes over one filled level for every 20 anions, which in oxides usually puts it 0.2 to 0.7 eV under the highest, and with nitrogen can put it further. Its conduction edge passes over up to as many empty levels that are spread over fewer than ten atoms.", "run_times": ["r²SCAN and HSE06 on the channel's crystal (8 atoms): 8 s on 16 vCPUs (Intel Xeon).", "melt, quench and vibrations of the glass with PET-MAD, 6 runs (130 atoms): 2,353 to 3,696 s each on 4 vCPUs (AMD EPYC).", "r²SCAN relaxation of the glass in the DFT code, 6 runs (130 atoms): 389 to 1,082 s each on 16 vCPUs (AMD EPYC, Intel Xeon).", "levels of the glass in the DFT code, once with HSE06 and twice with dielectric-dependent PBE0, 6 runs (130 atoms): 243 to 851 s each on 16 vCPUs (AMD EPYC, Intel Xeon).", "melt and quench of the insulator on the channel with PET-MAD, 10 runs (300 atoms): 945 to 2,465 s each on 16 vCPUs (AMD EPYC).", "r²SCAN relaxation of the stack in the DFT code, 10 runs (396 atoms): 237 to 550 s each on 16 vCPUs (AMD EPYC, Intel Xeon)."]}